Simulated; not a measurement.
{"formula": "YF3", "space_group": "P6_3/m", "property": "point defect", "of": {"defect": "interstitial Cu"}, "method": {"name": "HSE06 supercell at one k-point, with the atoms held where r²SCAN left them after a search in PBEsol, and corrected for its size", "program": "VASP 6.6.1, with our DFT code for the band gap and the permittivities, and pydefect 0.10.1 for the correction", "known_error": "Twelve levels of V to Ni in five semiconductors, none an oxide or halide, lay 0.2 eV too near the valence band on average and up to 0.75."}, "notes": ["Charges from +3 to −3 were calculated, in a supercell of 72 atoms whose images lie 10.2 Å apart. There, at one mean-value k-point, away from Γ, VASP relaxed 18 defect structures with PBEsol, and then, with r²SCAN, the best at each charge that the defect held. A relaxation stops, often at its first step in the second functional, once it is predicted to gain under 4 meV more in the first or 8 meV in the second, and that gain is counted. One that runs out of steps may have up to 50 meV left. The size correction (after Kumagai and Oba) uses a static permittivity of 6.4 to 9.0 by axis.", "The study in r²SCAN has these doubts. A charge more negative than −1 would be unusual for this defect, and isn't counted. Its last electrons may be trapped on the host's atoms beside it. Whether a charge more negative than −1 is stable isn't known, since that turns on an energy that this method can't give. The hybrid ran only on its structures, so a level beside a charge of −2 isn't settled here either.", "Where Cu has a partly filled d or f shell, its levels are less sure, since its structures and spins come from semilocal functionals, and a hybrid too can misplace such a shell.", "Each charge's spin was chosen at a k-point that splits degenerate levels, and in PBEsol unless another came close there, so a higher one may be the true one. Only its likeliest places were calculated, so a lower one may have been missed. Only the nearest neighbours are listed, so longer bonds may be left out.", "The remaining notes are on the crystal's structure and ground state.", "The gap of a halide in r²SCAN is typically 25 to 35% too narrow, by our tests."], "caution": "Some of these results are doubtful; see the notes after them.", "structure": {"cell": {"a": 5.872, "c": 3.576}, "sites": [["Y", "2c", "1/3", "2/3", 0.25], ["F", "6h", 0.4053, 0.0855, 0.25]], "relaxed_in": "r²SCAN", "starting_structure": "a calculated one from the Open Quantum Materials Database"}, "values": {"host_band_gap_eV": 10.43, "stable_charges": [3, 2, 1, 0, -1], "further_charges_may_be_stable": true, "transition_levels": [{"charges": "+3/+2", "above_valence_band_eV": 0.43, "below_conduction_band_eV": 10.0}, {"charges": "+2/+1", "above_valence_band_eV": 3.97, "below_conduction_band_eV": 6.46}, {"charges": "+1/0", "above_valence_band_eV": 8.3, "below_conduction_band_eV": 2.13}, {"charges": "0/-1", "above_valence_band_eV": 8.69, "below_conduction_band_eV": 1.75}]}, "ground_state": {"method": "r²SCAN", "program": "our DFT code", "energy_above_hull_meV_per_atom": 18, "magnetic_order": "none"}, "notes_on_the_results": {"notes": ["VASP then ran HSE06 on seven of the defect's structures and on the perfect cell, with the atoms held. Those are the states that were stable in r²SCAN or might become so, with any other spin that lay lowest in PBEsol but that neither of the two could hold, and the hybrid hasn't tested any other charge. The valence-band top is the perfect cell's highest level, moved by r²SCAN's step from its k-point to the true top, and the gap of 10.4 eV is HSE06's by our DFT code.", "As the Fermi level rises through the gap, the defect's charge seems to go from +3 to +2, then +1, then 0, then −1, then −2, then −3. (+3/+2) lies 0.43 eV above the valence-band top and 10.00 eV below the conduction-band bottom. (+2/+1) lies 3.97 eV above the valence-band top and 6.46 eV below the conduction-band bottom. (+1/0) lies 8.30 eV above the valence-band top and 2.13 eV below the conduction-band bottom. (0/−1) lies 8.69 eV above the valence-band top and 1.75 eV below the conduction-band bottom. (−1/−2) isn't settled, and came out 9.85 eV above the valence-band top and 0.58 eV below the conduction-band bottom. (−2/−3) isn't settled, and came out 10.11 eV above the valence-band top and 0.32 eV below the conduction-band bottom.", "Counting from the valence-band top, the study from r²SCAN's energies, in the same gap, has (+3/+2) at 1.04 eV; (+2/+1) at 3.87 eV; (+1/0) at 8.18 eV; (0/−1) at 8.53 eV; (−1/−2) at 9.78 eV; (−2/−3) at 10.07 eV. Not all of that study's levels are settled.", "At a charge of +1, it has 3 F at 2.04 to 2.07 Å. At a charge of 0, with one unpaired electron and 55% of the atoms' spin on one Cu, it has 3 F at 2.29 Å. At a charge of +2, with one unpaired electron and 84% of the atoms' spin on one Cu, it has 6 F at 1.96 to 2.29 Å. At a charge of −1, it has 9 F at 2.50 to 2.96 Å. At a charge of +3, with two unpaired electrons and 61% of the atoms' spin on one Cu, it has 6 F at 1.94 Å.", "In the study in r²SCAN, the last hole at a charge of +3 is bound hardly more deeply, if at all, than one that traps itself in the perfect crystal, which gains 1.77 eV with its self-interaction avoided. So it may belong or pass to the host, and that charge may not be stable. HSE06 often makes so wide a gap too narrow, by a few tenths of an eV or, in the widest, by over 2 eV, so levels may lie further from one edge or both than is given, and one just inside the true gap may be missed.", "The remaining notes are on the crystal's structure and ground state.", "The crystal lies 18 meV per atom above another structure of this formula, a measured one (COD 4124705) in space group Pnma."]}, "run_times": {"this_property": ["Our DFT code, r²SCAN single point (8 atoms, 112 k-points): 5 s on 4 vCPUs (AMD EPYC).", "Our DFT code, HSE06 single point with band energies (8 atoms, 96 k-points, bands at 1 k-point): 14 s on 16 vCPUs (AMD EPYC).", "Our DFT code, r²SCAN single point with band energies (8 atoms, 200 k-points, bands at 4 k-points): 6 s on 4 vCPUs (AMD EPYC).", "Our DFT code, r²SCAN DFPT Γ-point phonons, permittivity and Born charges with their ground state (8 atoms, 112 k-points, further k-points of its own for the field's response): 13 s on 16 vCPUs (AMD EPYC).", "pydefect, finite-size charge corrections, 28 runs: 2 to 3 s each on 4 vCPUs, summing to 70 s.", "Its runs, timed or not, include those on the perfect crystal, and the semilocal search for the defect's structures."]}}